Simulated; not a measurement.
{"series": "Competing phases: rutile TiO₂ with 2 M for Ti and 2 O vacancies in 8 formula units, in the lowest arrangement found, stress-free", "what_changes": "M", "about": "These values are gathered from the members' own records, and the series may have further members that aren't given here. A pair of members is compared in the methods that have both. The methods disagree on it if two put it in opposite orders, each by more than any stated margin, and it's otherwise too close to tell if one is within that margin. Signs are counted likewise. A percentage is null where the mean size is within the margin. Agreement between methods doesn't show that they're right.", "quantities": [{"quantity": "the anatase phase's energy over the rutile one's, in meV per formula unit", "methods_and_checks": ["DFT in VASP at 0 K, in small ordered cells, from structures that the learned potential PET-MAD proposed. Each functional has its own relaxations, but for HSE06, which is on the r²SCAN+rVV10 structures. Of the checks against measurements that bear on such cells, r²SCAN+rVV10 passed none and missed 1, as the members' records say. A doped cell is one arrangement in one shape of cell, either of which can decide the sign of a change. Every method here puts undoped anatase, brookite and α-PbO₂-type TiO₂ below rutile, though all three are measured to lie above it."], "members": [{"member": "Ba", "note": "As the cell repeats, its added Ba atoms form endless sheets of sites under 4.7 Å apart. The rutile cell ends in another form in r²SCAN+rVV10 than in PBEsol, so their values are for different structures, in which some distances differ by about 0.9 Å or more, even at one volume. From some starts the learned potential relaxed the rutile cell into another structure, which it put about 433 meV per formula unit lower, so that cell is probably only metastable. The rutile cell is partly rebuilt, since in r²SCAN+rVV10 its framework has 6 bonds that the ideal phase lacks. The rutile cell is partly rebuilt, since in PBEsol its framework has 4 bonds that the ideal phase lacks. The rutile cell is at the edge of what counts as that phase, since in r²SCAN+rVV10 its bonds or its shape have changed by more than the search itself allowed. From some starts the learned potential relaxed the anatase cell into another structure, which it put about 201 meV per formula unit lower, so that cell is probably only metastable. The anatase cell is at the edge of what counts as that phase, since in PBEsol and the LDA its bonds or its shape have changed by more than the search itself allowed.", "PBEsol": -153.2}, {"member": "Ca", "note": "As the cell repeats, its added Ca atoms form endless sheets of sites under 4.7 Å apart. From some starts the learned potential relaxed the rutile cell into another structure, which it put about 171 meV per formula unit lower, so that cell is probably only metastable. The rutile cell is partly rebuilt, since its framework has 2 bonds that the ideal phase lacks. The anatase cell ends in a different form in each functional, so their values are for different structures, in which some distances differ by about 1.7 Å or more, even at one volume. From some starts the learned potential relaxed the anatase cell into another structure, which it put about 76 meV per formula unit lower, so that cell is probably only metastable. The anatase cell is partly rebuilt, since in r²SCAN+rVV10 and the LDA its framework has 4 bonds that the ideal phase lacks. The anatase cell is partly rebuilt, since in PBEsol its framework has 2 bonds that the ideal phase lacks. The anatase cell is at the edge of what counts as that phase, since in r²SCAN+rVV10 its bonds or its shape have changed by more than the search itself allowed. HSE06's energy for the anatase cell isn't for the form that r²SCAN+rVV10 kept, but for another of that functional's relaxed forms, which HSE06 puts 38 meV per formula unit lower.", "r²SCAN+rVV10": -172.6, "PBEsol": -165.8, "LDA": -151.3, "HSE06": -214.0}, {"member": "Mg", "note": "As the cell repeats, its added Mg atoms form endless rows of sites under 4.7 Å apart. From some starts the learned potential relaxed the rutile cell into another structure, which it put about 194 meV per formula unit lower, so that cell is probably only metastable. From some starts the learned potential relaxed the anatase cell into another structure, which it put about 8 meV per formula unit lower, so that cell is probably only metastable. The anatase cell is partly rebuilt, since its framework has 4 bonds that the ideal phase lacks.", "r²SCAN+rVV10": -217.5, "PBEsol": -222.1, "LDA": -204.4, "HSE06": -259.9}, {"member": "Pb", "note": "As the cell repeats, its added Pb atoms form endless rows of sites under 4.7 Å apart. From some starts the learned potential relaxed the rutile cell into another structure, which it put about 109 meV per formula unit lower, so that cell is probably only metastable. The rutile cell is partly rebuilt, since its framework has 5 bonds that the ideal phase lacks. From some starts the learned potential relaxed the anatase cell into another structure, which it put about 95 meV per formula unit lower, so that cell is probably only metastable.", "PBEsol": -140.0, "LDA": -67.7}, {"member": "Sr", "note": "As the cell repeats, its added Sr atoms form endless sheets of sites under 4.7 Å apart. From some starts the learned potential relaxed the rutile cell into another structure, which it put about 178 meV per formula unit lower, so that cell is probably only metastable. The rutile cell is partly rebuilt, since its framework has 6 bonds that the ideal phase lacks. The rutile cell is at the edge of what counts as that phase, since in r²SCAN+rVV10 and the LDA its bonds or its shape have changed by more than the search itself allowed. The functionals end in different forms of the rutile cell, whose framework's bonds number 45 in r²SCAN+rVV10, 43 in PBEsol and 46 in the LDA. From some starts the learned potential relaxed the anatase cell into another structure, which it put about 179 meV per formula unit lower, so that cell is probably only metastable. The anatase cell is partly rebuilt, since its framework has 2 bonds that the ideal phase lacks.", "r²SCAN+rVV10": -66.5, "PBEsol": -100.9, "LDA": -67.3, "HSE06": -137.8}, {"member": "Zn", "note": "As the cell repeats, its added Zn atoms form endless rows of sites under 4.7 Å apart. From some starts the learned potential relaxed the rutile cell into another structure, which it put about 135 meV per formula unit lower, so that cell is probably only metastable. The anatase cell ends in another form in the LDA than in r²SCAN+rVV10 and PBEsol, so their values are for different structures, in which some distances differ by about 0.8 Å or more, even at one volume. From some starts the learned potential relaxed the anatase cell into another structure, which it put about 126 meV per formula unit lower, so that cell is probably only metastable. The anatase cell is partly rebuilt, since in r²SCAN+rVV10 and PBEsol its framework has 4 bonds that the ideal phase lacks. The anatase cell is partly rebuilt, since in the LDA its framework has 6 bonds that the ideal phase lacks. The anatase cell is at the edge of what counts as that phase, since in the LDA its bonds or its shape have changed by more than the search itself allowed.", "r²SCAN+rVV10": -153.5, "PBEsol": -154.2, "LDA": -139.7, "HSE06": -192.4}], "agreement": {"margin": 1.5, "all methods": {"on_each_member's_sign": {"agree": 5, "disagree": 0}, "on_each_pair's_order": {"agree": 9, "disagree": 0, "too_close_to_tell": 1}}, "LDA against PBEsol": {"on_each_member's_sign": {"agree": 5, "disagree": 0}, "on_each_pair's_order": {"agree": 9, "disagree": 0, "too_close_to_tell": 1}, "mean_difference": 30.5, "mean_absolute_difference_as_percent_of_the_mean_size": 19.5, "mean_absolute_difference_in_changes_between_members_as_percent_of_their_mean_size": 50.2}, "r²SCAN+rVV10 against PBEsol": {"on_each_member's_sign": {"agree": 4, "disagree": 0}, "on_each_pair's_order": {"agree": 6, "disagree": 0}, "mean_difference": 8.23, "mean_absolute_difference_as_percent_of_the_mean_size": 7.2, "mean_absolute_difference_in_changes_between_members_as_percent_of_their_mean_size": 34.0}, "HSE06 against PBEsol": {"on_each_member's_sign": {"agree": 4, "disagree": 0}, "on_each_pair's_order": {"agree": 6, "disagree": 0}, "mean_difference": -40.3, "mean_absolute_difference_as_percent_of_the_mean_size": 25.1, "mean_absolute_difference_in_changes_between_members_as_percent_of_their_mean_size": 9.1}}}, {"quantity": "the α-PbO₂-type phase's energy over the rutile one's, in meV per formula unit", "methods_and_checks": ["DFT in VASP at 0 K, in small ordered cells, from structures that the learned potential PET-MAD proposed. Each functional has its own relaxations, but for HSE06, which is on the r²SCAN+rVV10 structures. Of the checks against measurements that bear on such cells, r²SCAN+rVV10 passed none and missed 1, as the members' records say. A doped cell is one arrangement in one shape of cell, either of which can decide the sign of a change. Every method here puts undoped anatase, brookite and α-PbO₂-type TiO₂ below rutile, though all three are measured to lie above it."], "members": [{"member": "Ba", "note": "It has no value, as its own record explains."}, {"member": "Ca", "note": "As the cell repeats, its added Ca atoms form endless sheets of sites under 4.7 Å apart. From some starts the learned potential relaxed the rutile cell into another structure, which it put about 171 meV per formula unit lower, so that cell is probably only metastable. The rutile cell is partly rebuilt, since its framework has 2 bonds that the ideal phase lacks. From some starts the learned potential relaxed the α-PbO₂-type cell into another structure, which it put about 158 meV per formula unit lower, so that cell is probably only metastable. The α-PbO₂-type cell is partly rebuilt, since its framework has 5 bonds that the ideal phase lacks.", "r²SCAN+rVV10": -123.3, "PBEsol": -80.7, "LDA": -115.1, "HSE06": -63.8}, {"member": "Mg", "note": "As the cell repeats, its added Mg atoms form endless rows of sites under 4.7 Å apart. From some starts the learned potential relaxed the rutile cell into another structure, which it put about 194 meV per formula unit lower, so that cell is probably only metastable. From some starts the learned potential relaxed the α-PbO₂-type cell into another structure, which it put about 184 meV per formula unit lower, so that cell is probably only metastable. The α-PbO₂-type cell is partly rebuilt, since its framework has 4 bonds that the ideal phase lacks.", "r²SCAN+rVV10": -70.6, "PBEsol": -61.4, "LDA": -81.7, "HSE06": -44.6}, {"member": "Pb", "note": "As the cell repeats, its added Pb atoms form endless rows of sites under 4.7 Å apart. From some starts the learned potential relaxed the rutile cell into another structure, which it put about 109 meV per formula unit lower, so that cell is probably only metastable. The rutile cell is partly rebuilt, since its framework has 5 bonds that the ideal phase lacks. The α-PbO₂-type cell ends in another form in PBEsol than in r²SCAN+rVV10 and the LDA, so their values are for different structures, in which some distances differ by about 1.4 Å or more, even at one volume. From one start PBEsol relaxed the α-PbO₂-type cell into another structure, 82 meV per formula unit lower. From some starts the learned potential relaxed the α-PbO₂-type cell into another structure, which it put about 114 meV per formula unit lower, so that cell is probably only metastable. The α-PbO₂-type cell is partly rebuilt, since in r²SCAN+rVV10 and the LDA its framework has 4 bonds that the ideal phase lacks. The α-PbO₂-type cell is partly rebuilt, since in PBEsol its framework has 5 bonds that the ideal phase lacks. The functionals end in different forms of the α-PbO₂-type cell, whose framework's bonds number 46 in r²SCAN+rVV10, 43 in PBEsol and 46 in the LDA. HSE06's energy for the α-PbO₂-type cell isn't for the form that r²SCAN+rVV10 kept, but for another of that functional's relaxed forms, which HSE06 puts 19 meV per formula unit lower. ", "r²SCAN+rVV10": -47.3, "PBEsol": -52.5, "LDA": -55.5, "HSE06": -70.6}, {"member": "Sr", "note": "As the cell repeats, its added Sr atoms form endless sheets of sites under 4.7 Å apart. From some starts the learned potential relaxed the rutile cell into another structure, which it put about 178 meV per formula unit lower, so that cell is probably only metastable. The rutile cell is partly rebuilt, since its framework has 6 bonds that the ideal phase lacks. The rutile cell is at the edge of what counts as that phase, since in r²SCAN+rVV10 and the LDA its bonds or its shape have changed by more than the search itself allowed. The functionals end in different forms of the rutile cell, whose framework's bonds number 45 in r²SCAN+rVV10, 43 in PBEsol and 46 in the LDA. From some starts the learned potential relaxed the α-PbO₂-type cell into another structure, which it put about 261 meV per formula unit lower, so that cell is probably only metastable. The α-PbO₂-type cell is partly rebuilt, since its framework has 4 bonds that the ideal phase lacks.", "r²SCAN+rVV10": 55.5, "PBEsol": 64.2, "LDA": 55.7, "HSE06": 74.6}, {"member": "Zn", "note": "As the cell repeats, its added Zn atoms form endless rows of sites under 4.7 Å apart. From some starts the learned potential relaxed the rutile cell into another structure, which it put about 135 meV per formula unit lower, so that cell is probably only metastable. The α-PbO₂-type cell ends in another form in PBEsol than in r²SCAN+rVV10 and the LDA, so their values are for different structures, in which some distances differ by about 1.6 Å or more, even at one volume. From some starts the learned potential relaxed the α-PbO₂-type cell into another structure, which it put about 156 meV per formula unit lower, so that cell is probably only metastable. The α-PbO₂-type cell is partly rebuilt, since in r²SCAN+rVV10 and the LDA its framework has 2 bonds that the ideal phase lacks. The α-PbO₂-type cell is partly rebuilt, since in PBEsol its framework has 4 bonds that the ideal phase lacks. HSE06's energy for the α-PbO₂-type cell isn't for the form that r²SCAN+rVV10 kept, but for another of that functional's relaxed forms, which HSE06 puts 26 meV per formula unit lower. ", "r²SCAN+rVV10": -156.5, "PBEsol": -122.1, "LDA": -144.9, "HSE06": -121.7}], "agreement": {"margin": 1.5, "all methods": {"on_each_member's_sign": {"agree": 5, "disagree": 0}, "on_each_pair's_order": {"agree": 8, "disagree": 2}}, "PBEsol against r²SCAN+rVV10": {"on_each_member's_sign": {"agree": 5, "disagree": 0}, "on_each_pair's_order": {"agree": 10, "disagree": 0}, "mean_difference": 17.9, "mean_absolute_difference_as_percent_of_the_mean_size": 22.1, "mean_absolute_difference_in_changes_between_members_as_percent_of_their_mean_size": 24.3}, "LDA against r²SCAN+rVV10": {"on_each_member's_sign": {"agree": 5, "disagree": 0}, "on_each_pair's_order": {"agree": 10, "disagree": 0}, "mean_difference": 0.14, "mean_absolute_difference_as_percent_of_the_mean_size": 8.7, "mean_absolute_difference_in_changes_between_members_as_percent_of_their_mean_size": 12.4}, "HSE06 against r²SCAN+rVV10": {"on_each_member's_sign": {"agree": 5, "disagree": 0}, "on_each_pair's_order": {"agree": 8, "disagree": 2}, "mean_difference": 23.2, "mean_absolute_difference_as_percent_of_the_mean_size": 35.9, "mean_absolute_difference_in_changes_between_members_as_percent_of_their_mean_size": 36.3}}}, {"quantity": "the brookite phase's energy over the rutile one's, in meV per formula unit", "methods_and_checks": ["DFT in VASP at 0 K, in small ordered cells, from structures that the learned potential PET-MAD proposed. Each functional has its own relaxations, but for HSE06, which is on the r²SCAN+rVV10 structures. Of the checks against measurements that bear on such cells, r²SCAN+rVV10 passed none and missed 1, as the members' records say. A doped cell is one arrangement in one shape of cell, either of which can decide the sign of a change. Every method here puts undoped anatase, brookite and α-PbO₂-type TiO₂ below rutile, though all three are measured to lie above it."], "members": [{"member": "Ba", "note": "As the cell repeats, its added Ba atoms form endless sheets of sites under 4.7 Å apart. The rutile cell ends in another form in r²SCAN+rVV10 than in PBEsol, so their values are for different structures, in which some distances differ by about 0.9 Å or more, even at one volume. From some starts the learned potential relaxed the rutile cell into another structure, which it put about 433 meV per formula unit lower, so that cell is probably only metastable. The rutile cell is partly rebuilt, since in r²SCAN+rVV10 its framework has 6 bonds that the ideal phase lacks. The rutile cell is partly rebuilt, since in PBEsol its framework has 4 bonds that the ideal phase lacks. The rutile cell is at the edge of what counts as that phase, since in r²SCAN+rVV10 its bonds or its shape have changed by more than the search itself allowed. From some starts the learned potential relaxed the brookite cell into another structure, which it put about 215 meV per formula unit lower, so that cell is probably only metastable. The brookite cell is partly rebuilt, since its framework has 4 bonds that the ideal phase lacks.", "PBEsol": -139.7}, {"member": "Ca", "note": "As the cell repeats, its added Ca atoms form endless sheets of sites under 4.7 Å apart. From some starts the learned potential relaxed the rutile cell into another structure, which it put about 171 meV per formula unit lower, so that cell is probably only metastable. The rutile cell is partly rebuilt, since its framework has 2 bonds that the ideal phase lacks. From some starts the learned potential relaxed the brookite cell into another structure, which it put about 81 meV per formula unit lower, so that cell is probably only metastable. The brookite cell is partly rebuilt, since its framework has 5 bonds that the ideal phase lacks.", "r²SCAN+rVV10": -139.1, "PBEsol": -122.6, "LDA": -142.3}, {"member": "Mg", "note": "As the cell repeats, its added Mg atoms form endless rows of sites under 4.7 Å apart. From some starts the learned potential relaxed the rutile cell into another structure, which it put about 194 meV per formula unit lower, so that cell is probably only metastable. The brookite cell is partly rebuilt, since its framework has 4 bonds that the ideal phase lacks.", "r²SCAN+rVV10": -121.6, "PBEsol": -139.2, "LDA": -133.1, "HSE06": -153.0}, {"member": "Pb", "note": "As the cell repeats, its added Pb atoms form endless rows of sites under 4.7 Å apart. From some starts the learned potential relaxed the rutile cell into another structure, which it put about 109 meV per formula unit lower, so that cell is probably only metastable. The rutile cell is partly rebuilt, since its framework has 5 bonds that the ideal phase lacks. The brookite cell ends in another form in PBEsol than in r²SCAN+rVV10 and the LDA, so their values are for different structures, in which some distances differ by about 0.9 Å or more, even at one volume. From some starts the learned potential relaxed the brookite cell into another structure, which it put about 35 meV per formula unit lower, so that cell is probably only metastable. The brookite cell is partly rebuilt, since in r²SCAN+rVV10, PBEsol and the LDA its framework has 4 bonds that the ideal phase lacks. HSE06's energy for the brookite cell isn't for the form that r²SCAN+rVV10 kept, but for another of that functional's relaxed forms, which HSE06 puts 32 meV per formula unit lower. ", "r²SCAN+rVV10": -110.2, "PBEsol": -125.0, "LDA": -119.3, "HSE06": -161.7}, {"member": "Sr", "note": "As the cell repeats, its added Sr atoms form endless sheets of sites under 4.7 Å apart. From some starts the learned potential relaxed the rutile cell into another structure, which it put about 178 meV per formula unit lower, so that cell is probably only metastable. The rutile cell is partly rebuilt, since its framework has 6 bonds that the ideal phase lacks. The rutile cell is at the edge of what counts as that phase, since in r²SCAN+rVV10 and the LDA its bonds or its shape have changed by more than the search itself allowed. The functionals end in different forms of the rutile cell, whose framework's bonds number 45 in r²SCAN+rVV10, 43 in PBEsol and 46 in the LDA. From some starts the learned potential relaxed the brookite cell into another structure, which it put about 150 meV per formula unit lower, so that cell is probably only metastable. The brookite cell is partly rebuilt, since its framework has 4 bonds that the ideal phase lacks.", "r²SCAN+rVV10": -93.1, "PBEsol": -110.3, "LDA": -104.6, "HSE06": -133.5}, {"member": "Zn", "note": "As the cell repeats, its added Zn atoms form endless rows of sites under 4.7 Å apart. From some starts the learned potential relaxed the rutile cell into another structure, which it put about 135 meV per formula unit lower, so that cell is probably only metastable. The brookite cell ends in another form in PBEsol than in r²SCAN+rVV10 and the LDA, so their values are for different structures, in which some distances differ by about 0.9 Å or more, even at one volume. From some starts the learned potential relaxed the brookite cell into another structure, which it put about 90 meV per formula unit lower, so that cell is probably only metastable. The brookite cell is partly rebuilt, since in r²SCAN+rVV10 and the LDA its framework has 2 bonds that the ideal phase lacks. HSE06's energy for the brookite cell isn't for the form that r²SCAN+rVV10 kept, but for another of that functional's relaxed forms, which HSE06 puts 20 meV per formula unit lower. ", "r²SCAN+rVV10": -88.1, "PBEsol": -112.8, "LDA": -97.4, "HSE06": -150.9}]}]}